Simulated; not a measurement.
{"series": "Hf0.5Zr0.5O2 with 1 X on cation sites and 1 anion vacancy, in a cell of 32 formula units, as a (001) film at -2% strain", "what_changes": "the element X", "about": "These values are gathered from the members' own records, and the series may have further members that aren't given here. A pair of members is compared in the methods that have both. The methods disagree on it if two put it in opposite orders, each by more than any stated margin, and it's otherwise too close to tell if one is within that margin. Signs are counted likewise. A percentage is null where the mean size is within the margin. Agreement between methods doesn't show that they're right.", "quantities": [{"quantity": "the monoclinic (P2₁/c) phase's energy over that of the polar phase in the film's named orientation, in meV per formula unit", "methods_and_checks": ["DFT, from structures that the learned potential PET-MAD proposed. Each semilocal functional has its own relaxations, and any other method is a single point on those of r²SCAN+rVV10. A film is a bulk cell, strained from its own composition's stress-free polar phase. This phase takes its lowest orientation on that plane in r²SCAN+rVV10, while the polar one that it's set against isn't turned. The other methods mostly keep that orientation, which needn't be their lowest. The nearest checks against measurements follow, for r²SCAN+rVV10. The tetragonal phase's energy over the monoclinic's at 0 K, against the heats of that change in hot HfO2 and ZrO2: 28% too high on 2 values (mark 30%); the change is 98% off. This missed our marks. Whether the dopants with which one lab found a high remanent polarisation (Y, La, Sr, Ba, Nd, Sm and Er) favour polar over monoclinic HfO2, at 6.25%, more than those with a low one (Al, Ga, In, Mg, Co and Ni): 42 of 42 pairs go the right way. This met our marks. The order within either group wasn't tested. Which way HfO2's phases move with more Y, Sr, Ba, Mg or Ce, against experiment: 5 of 6 go the right way. This met our marks. The wrong one is Mg's."], "members": [{"member": "Sr", "r²SCAN+rVV10": -15.4, "r²SCAN": -30.3, "PBEsol": -30.1, "LDA": -17.2, "HSE06": -37.1}, {"member": "Mg", "r²SCAN+rVV10": -26.9, "r²SCAN": -41.9, "PBEsol": -41.8, "LDA": -29.1, "HSE06": -49.1}, {"member": "Ca", "r²SCAN+rVV10": -20.6, "r²SCAN": -35.9, "PBEsol": -35.8, "LDA": -22.8, "HSE06": -42.9}, {"member": "Ba", "r²SCAN+rVV10": -15.4, "r²SCAN": -29.6, "PBEsol": -29.4, "LDA": -17.1, "HSE06": -35.9}, {"member": "Be", "r²SCAN+rVV10": -34.2, "r²SCAN": -47.8, "PBEsol": -48.1, "LDA": -36.5, "HSE06": -52.3}, {"member": "Zn", "r²SCAN+rVV10": -27.5, "r²SCAN": -42.6, "PBEsol": -42.6, "LDA": -30.0, "HSE06": -50.3}], "agreement": {"margin": 2.0, "all methods": {"on_each_member's_sign": {"agree": 6, "disagree": 0}, "on_each_pair's_order": {"agree": 12, "disagree": 0, "too_close_to_tell": 3}}, "r²SCAN against r²SCAN+rVV10": {"on_each_member's_sign": {"agree": 6, "disagree": 0}, "on_each_pair's_order": {"agree": 13, "disagree": 0, "too_close_to_tell": 2}, "mean_difference": -14.7, "mean_absolute_difference_as_percent_of_the_mean_size": 62.9, "mean_absolute_difference_in_changes_between_members_as_percent_of_their_mean_size": 8.3}, "PBEsol against r²SCAN+rVV10": {"on_each_member's_sign": {"agree": 6, "disagree": 0}, "on_each_pair's_order": {"agree": 13, "disagree": 0, "too_close_to_tell": 2}, "mean_difference": -14.6, "mean_absolute_difference_as_percent_of_the_mean_size": 62.7, "mean_absolute_difference_in_changes_between_members_as_percent_of_their_mean_size": 7.3}, "LDA against r²SCAN+rVV10": {"on_each_member's_sign": {"agree": 6, "disagree": 0}, "on_each_pair's_order": {"agree": 13, "disagree": 0, "too_close_to_tell": 2}, "mean_difference": -2.12, "mean_absolute_difference_as_percent_of_the_mean_size": 9.1, "mean_absolute_difference_in_changes_between_members_as_percent_of_their_mean_size": 4.0}, "HSE06 against r²SCAN+rVV10": {"on_each_member's_sign": {"agree": 6, "disagree": 0}, "on_each_pair's_order": {"agree": 12, "disagree": 0, "too_close_to_tell": 3}, "mean_difference": -21.3, "mean_absolute_difference_as_percent_of_the_mean_size": 91.1, "mean_absolute_difference_in_changes_between_members_as_percent_of_their_mean_size": 21.5}}}, {"quantity": "the tetragonal (P4₂/nmc) phase's energy over that of the polar phase in the film's named orientation, in meV per formula unit", "methods_and_checks": ["DFT, from structures that the learned potential PET-MAD proposed. Each semilocal functional has its own relaxations, and any other method is a single point on those of r²SCAN+rVV10. A film is a bulk cell, strained from its own composition's stress-free polar phase. This phase takes its lowest orientation on that plane in r²SCAN+rVV10, while the polar one that it's set against isn't turned. The other methods mostly keep that orientation, which needn't be their lowest. The nearest checks against measurements follow, for r²SCAN+rVV10. The tetragonal phase's energy over the monoclinic's at 0 K, against the heats of that change in hot HfO2 and ZrO2: 28% too high on 2 values (mark 30%); the change is 98% off. This missed our marks. Whether the dopants with which one lab found a high remanent polarisation (Y, La, Sr, Ba, Nd, Sm and Er) favour polar over monoclinic HfO2, at 6.25%, more than those with a low one (Al, Ga, In, Mg, Co and Ni): 42 of 42 pairs go the right way. This met our marks. The order within either group wasn't tested. Which way HfO2's phases move with more Y, Sr, Ba, Mg or Ce, against experiment: 5 of 6 go the right way. This met our marks. The wrong one is Mg's."], "members": [{"member": "Sr", "note": "Its own record lists a doubt. Of the Hf and Zr that could have eight bonds in the tetragonal cell, fewer keep them in r²SCAN (48%) than in r²SCAN+rVV10 (85%). So that cell has distorted there, and part of the difference between the functionals is one of structure.", "r²SCAN+rVV10": 34.4, "PBEsol": 30.9, "LDA": 19.2, "HSE06": 30.6}, {"member": "Mg", "note": "Its own record lists a doubt. Of the Hf and Zr that could have eight bonds in the tetragonal cell, fewer keep them in r²SCAN (55%) than in r²SCAN+rVV10 (100%). So that cell has distorted there, and part of the difference between the functionals is one of structure.", "r²SCAN+rVV10": 29.7, "PBEsol": 27.1, "LDA": 12.7, "HSE06": 27.8}, {"member": "Ca", "r²SCAN+rVV10": 29.0, "r²SCAN": 33.6, "PBEsol": 26.8, "LDA": 11.8, "HSE06": 27.5}, {"member": "Ba", "note": "Its own record lists a doubt. The cell that is listed as tetragonal is so only on average. It has distorted with the cell's own period, and only 52% of the Hf and Zr that could have eight bonds keep them. An undistorted tetragonal phase would lie higher.", "r²SCAN+rVV10": 42.2, "r²SCAN": 43.7, "PBEsol": 35.0, "LDA": 25.0, "HSE06": 36.8}, {"member": "Be", "r²SCAN+rVV10": 13.3, "r²SCAN": 18.1, "PBEsol": 9.8, "LDA": -5.3, "HSE06": 13.7}, {"member": "Zn", "note": "Its own record lists a doubt. Of the Hf and Zr that could have eight bonds in the tetragonal cell, fewer keep them in r²SCAN (37%) than in r²SCAN+rVV10 (96%). So that cell has distorted there, and part of the difference between the functionals is one of structure.", "r²SCAN+rVV10": 27.2, "PBEsol": 24.6, "LDA": 11.0, "HSE06": 23.9}]}, {"quantity": "the best-oriented polar phase's energy over that of the polar phase in the film's named orientation, in meV per formula unit", "methods_and_checks": ["DFT, from structures that the learned potential PET-MAD proposed. Each semilocal functional has its own relaxations, and any other method is a single point on those of r²SCAN+rVV10. A film is a bulk cell, strained from its own composition's stress-free polar phase. This phase takes its lowest orientation on that plane in r²SCAN+rVV10, while the polar one that it's set against isn't turned. The other methods mostly keep that orientation, which needn't be their lowest. The nearest checks against measurements follow, for r²SCAN+rVV10. The tetragonal phase's energy over the monoclinic's at 0 K, against the heats of that change in hot HfO2 and ZrO2: 28% too high on 2 values (mark 30%); the change is 98% off. This missed our marks. Whether the dopants with which one lab found a high remanent polarisation (Y, La, Sr, Ba, Nd, Sm and Er) favour polar over monoclinic HfO2, at 6.25%, more than those with a low one (Al, Ga, In, Mg, Co and Ni): 42 of 42 pairs go the right way. This met our marks. The order within either group wasn't tested. Which way HfO2's phases move with more Y, Sr, Ba, Mg or Ce, against experiment: 5 of 6 go the right way. This met our marks. The wrong one is Mg's."], "members": [{"member": "Sr", "r²SCAN+rVV10": -23.9, "r²SCAN": -22.9, "PBEsol": -23.2, "LDA": -24.5, "HSE06": -27.3}, {"member": "Mg", "r²SCAN+rVV10": -25.1, "r²SCAN": -23.7, "PBEsol": -23.9, "LDA": -25.5, "HSE06": -28.2}, {"member": "Ca", "r²SCAN+rVV10": -25.0, "r²SCAN": -23.7, "PBEsol": -23.7, "LDA": -25.4, "HSE06": -27.9}, {"member": "Ba", "r²SCAN+rVV10": -22.7, "r²SCAN": -21.7, "PBEsol": -22.2, "LDA": -23.4, "HSE06": -26.4}, {"member": "Be", "r²SCAN+rVV10": -25.1, "r²SCAN": -23.9, "PBEsol": -23.7, "LDA": -25.2, "HSE06": -28.8}, {"member": "Zn", "r²SCAN+rVV10": -24.7, "r²SCAN": -23.2, "PBEsol": -23.4, "LDA": -25.1, "HSE06": -28.3}], "agreement": {"margin": 2.0, "all methods": {"on_each_member's_sign": {"agree": 6, "disagree": 0}, "on_each_pair's_order": {"agree": 0, "disagree": 0, "too_close_to_tell": 15}}, "r²SCAN against r²SCAN+rVV10": {"on_each_member's_sign": {"agree": 6, "disagree": 0}, "on_each_pair's_order": {"agree": 1, "disagree": 0, "too_close_to_tell": 14}, "mean_difference": 1.23, "mean_absolute_difference_as_percent_of_the_mean_size": 5.1, "mean_absolute_difference_in_changes_between_members_as_percent_of_their_mean_size": null}, "PBEsol against r²SCAN+rVV10": {"on_each_member's_sign": {"agree": 6, "disagree": 0}, "on_each_pair's_order": {"agree": 0, "disagree": 0, "too_close_to_tell": 15}, "mean_difference": 1.07, "mean_absolute_difference_as_percent_of_the_mean_size": 4.4, "mean_absolute_difference_in_changes_between_members_as_percent_of_their_mean_size": null}, "LDA against r²SCAN+rVV10": {"on_each_member's_sign": {"agree": 6, "disagree": 0}, "on_each_pair's_order": {"agree": 1, "disagree": 0, "too_close_to_tell": 14}, "mean_difference": -0.433, "mean_absolute_difference_as_percent_of_the_mean_size": 1.8, "mean_absolute_difference_in_changes_between_members_as_percent_of_their_mean_size": null}, "HSE06 against r²SCAN+rVV10": {"on_each_member's_sign": {"agree": 6, "disagree": 0}, "on_each_pair's_order": {"agree": 1, "disagree": 0, "too_close_to_tell": 14}, "mean_difference": -3.4, "mean_absolute_difference_as_percent_of_the_mean_size": 13.9, "mean_absolute_difference_in_changes_between_members_as_percent_of_their_mean_size": null}}}, {"quantity": "the polar phase's gap, in eV", "methods_and_checks": ["DFT, from structures that the learned potential PET-MAD proposed. Each semilocal functional has its own relaxations, and any other method is a single point on those of r²SCAN+rVV10. A film is a bulk cell, strained from its own composition's stress-free polar phase. The gap counts a defect's level. The nearest checks against measurements follow. The HSE06 gap, against a film of Hf0.5Zr0.5O2: 6% too high on 1 value (mark 10%). This met our marks."], "members": [{"member": "Sr", "r²SCAN+rVV10": 4.17, "r²SCAN": 4.2, "PBEsol": 3.68, "LDA": 3.65, "HSE06": 5.28}, {"member": "Mg", "r²SCAN+rVV10": 4.16, "r²SCAN": 4.22, "PBEsol": 3.71, "LDA": 3.69, "HSE06": 5.31}, {"member": "Ca", "r²SCAN+rVV10": 4.03, "r²SCAN": 4.1, "PBEsol": 3.61, "LDA": 3.58, "HSE06": 5.17}, {"member": "Ba", "r²SCAN+rVV10": 4.39, "r²SCAN": 4.4, "PBEsol": 3.85, "LDA": 3.85, "HSE06": 5.48}, {"member": "Be", "r²SCAN+rVV10": 4.31, "r²SCAN": 4.36, "PBEsol": 3.86, "LDA": 3.83, "HSE06": 5.48}, {"member": "Zn", "r²SCAN+rVV10": 4.02, "r²SCAN": 4.09, "PBEsol": 3.6, "LDA": 3.58, "HSE06": 5.2}], "agreement": {"margin": 0.03, "all methods": {"on_each_member's_sign": {"agree": 6, "disagree": 0}, "on_each_pair's_order": {"agree": 12, "disagree": 0, "too_close_to_tell": 3}}, "r²SCAN against r²SCAN+rVV10": {"on_each_member's_sign": {"agree": 6, "disagree": 0}, "on_each_pair's_order": {"agree": 13, "disagree": 0, "too_close_to_tell": 2}, "mean_difference": 0.0483, "mean_absolute_difference_as_percent_of_the_mean_size": 1.2, "mean_absolute_difference_in_changes_between_members_as_percent_of_their_mean_size": 15.9}, "PBEsol against r²SCAN+rVV10": {"on_each_member's_sign": {"agree": 6, "disagree": 0}, "on_each_pair's_order": {"agree": 12, "disagree": 0, "too_close_to_tell": 3}, "mean_difference": -0.462, "mean_absolute_difference_as_percent_of_the_mean_size": 11.0, "mean_absolute_difference_in_changes_between_members_as_percent_of_their_mean_size": 30.0}, "LDA against r²SCAN+rVV10": {"on_each_member's_sign": {"agree": 6, "disagree": 0}, "on_each_pair's_order": {"agree": 12, "disagree": 0, "too_close_to_tell": 3}, "mean_difference": -0.483, "mean_absolute_difference_as_percent_of_the_mean_size": 11.6, "mean_absolute_difference_in_changes_between_members_as_percent_of_their_mean_size": 26.7}, "HSE06 against r²SCAN+rVV10": {"on_each_member's_sign": {"agree": 6, "disagree": 0}, "on_each_pair's_order": {"agree": 12, "disagree": 0, "too_close_to_tell": 3}, "mean_difference": 1.14, "mean_absolute_difference_as_percent_of_the_mean_size": 27.3, "mean_absolute_difference_in_changes_between_members_as_percent_of_their_mean_size": 23.7}}}, {"quantity": "the barrier to uniform reversal by the tetragonal structure, in meV per formula unit", "methods_and_checks": ["DFT, from structures that the learned potential PET-MAD proposed. Each semilocal functional has its own relaxations, and any other method is a single point on those of r²SCAN+rVV10. A film is a bulk cell, strained from its own composition's stress-free polar phase. A barrier is its top over the starting state, so it leaves out the larger climb from any lower structure on the way. Barriers have no measured values. The nearest checks against measurements follow, for r²SCAN+rVV10. The steepest slope of a uniform reversal's energy against its polarisation, on the route where it's least, against the coercive fields along c of (111) HfO2 films with Ce, Y or Zr: 7.7 times as large on 5 values (mark 50%). This missed our marks. Films switch by nuclei and moving walls."], "members": [{"member": "Sr", "r²SCAN+rVV10": 57.2, "r²SCAN": 57.6, "PBEsol": 52.0, "LDA": 45.4, "HSE06": 51.5}, {"member": "Mg", "r²SCAN+rVV10": 51.4, "r²SCAN": 52.6, "PBEsol": 47.3, "LDA": 42.1, "HSE06": 47.5}, {"member": "Ca", "r²SCAN+rVV10": 51.1, "r²SCAN": 51.5, "PBEsol": 47.5, "LDA": 42.1, "HSE06": 47.4}, {"member": "Ba", "note": "No value, as the reversed state distorted past our own limits for counting it as that phase, or changed its variant."}, {"member": "Be", "r²SCAN+rVV10": 43.6, "r²SCAN": 45.1, "PBEsol": 39.1, "LDA": 31.9, "HSE06": 40.7}, {"member": "Zn", "r²SCAN+rVV10": 51.3, "r²SCAN": 51.7, "PBEsol": 47.2, "LDA": 42.2, "HSE06": 46.7}], "agreement": {"margin": 2.0, "all methods": {"on_each_member's_sign": {"agree": 5, "disagree": 0}, "on_each_pair's_order": {"agree": 7, "disagree": 0, "too_close_to_tell": 3}}, "r²SCAN against r²SCAN+rVV10": {"on_each_member's_sign": {"agree": 5, "disagree": 0}, "on_each_pair's_order": {"agree": 7, "disagree": 0, "too_close_to_tell": 3}, "mean_difference": 0.78, "mean_absolute_difference_as_percent_of_the_mean_size": 1.5, "mean_absolute_difference_in_changes_between_members_as_percent_of_their_mean_size": 10.9}, "PBEsol against r²SCAN+rVV10": {"on_each_member's_sign": {"agree": 5, "disagree": 0}, "on_each_pair's_order": {"agree": 7, "disagree": 0, "too_close_to_tell": 3}, "mean_difference": -4.3, "mean_absolute_difference_as_percent_of_the_mean_size": 8.4, "mean_absolute_difference_in_changes_between_members_as_percent_of_their_mean_size": 13.1}, "LDA against r²SCAN+rVV10": {"on_each_member's_sign": {"agree": 5, "disagree": 0}, "on_each_pair's_order": {"agree": 7, "disagree": 0, "too_close_to_tell": 3}, "mean_difference": -10.2, "mean_absolute_difference_as_percent_of_the_mean_size": 20.0, "mean_absolute_difference_in_changes_between_members_as_percent_of_their_mean_size": 29.8}, "HSE06 against r²SCAN+rVV10": {"on_each_member's_sign": {"agree": 5, "disagree": 0}, "on_each_pair's_order": {"agree": 7, "disagree": 0, "too_close_to_tell": 3}, "mean_difference": -4.16, "mean_absolute_difference_as_percent_of_the_mean_size": 8.2, "mean_absolute_difference_in_changes_between_members_as_percent_of_their_mean_size": 23.6}}}, {"quantity": "the barrier to uniform reversal across the cation planes, in meV per formula unit", "methods_and_checks": ["DFT, from structures that the learned potential PET-MAD proposed. Each semilocal functional has its own relaxations, and any other method is a single point on those of r²SCAN+rVV10. A film is a bulk cell, strained from its own composition's stress-free polar phase. A barrier is its top over the starting state, so it leaves out the larger climb from any lower structure on the way. Barriers have no measured values. The nearest checks against measurements follow, for r²SCAN+rVV10. The steepest slope of a uniform reversal's energy against its polarisation, on the route where it's least, against the coercive fields along c of (111) HfO2 films with Ce, Y or Zr: 7.7 times as large on 5 values (mark 50%). This missed our marks. Films switch by nuclei and moving walls."], "members": [{"member": "Sr", "r²SCAN+rVV10": 129.4, "r²SCAN": 139.2, "PBEsol": 128.5, "LDA": 128.0, "HSE06": 151.0}, {"member": "Mg", "r²SCAN+rVV10": 128.9, "r²SCAN": 138.6, "PBEsol": 127.7, "LDA": 127.1, "HSE06": 149.4}, {"member": "Ca", "r²SCAN+rVV10": 133.2, "r²SCAN": 142.9, "PBEsol": 133.8, "LDA": 134.2, "HSE06": 157.4}, {"member": "Ba", "r²SCAN+rVV10": 124.4, "r²SCAN": 133.8, "PBEsol": 123.9, "LDA": 123.4, "HSE06": 144.9}, {"member": "Be", "r²SCAN+rVV10": 121.9, "r²SCAN": 132.7, "PBEsol": 120.5, "LDA": 118.2, "HSE06": 144.6}, {"member": "Zn", "note": "Its own record lists a doubt. In LDA the band across the cation planes settled on another way than in r²SCAN+rVV10, so its top (123.9 meV per formula unit) isn't counted as this route's barrier.", "r²SCAN+rVV10": 126.7, "r²SCAN": 136.4, "PBEsol": 124.7, "HSE06": 147.4}], "agreement": {"margin": 2.0, "all methods": {"on_each_member's_sign": {"agree": 6, "disagree": 0}, "on_each_pair's_order": {"agree": 11, "disagree": 0, "too_close_to_tell": 4}}, "r²SCAN against r²SCAN+rVV10": {"on_each_member's_sign": {"agree": 6, "disagree": 0}, "on_each_pair's_order": {"agree": 13, "disagree": 0, "too_close_to_tell": 2}, "mean_difference": 9.85, "mean_absolute_difference_as_percent_of_the_mean_size": 7.7, "mean_absolute_difference_in_changes_between_members_as_percent_of_their_mean_size": 9.9}, "PBEsol against r²SCAN+rVV10": {"on_each_member's_sign": {"agree": 6, "disagree": 0}, "on_each_pair's_order": {"agree": 13, "disagree": 0, "too_close_to_tell": 2}, "mean_difference": -0.9, "mean_absolute_difference_as_percent_of_the_mean_size": 0.9, "mean_absolute_difference_in_changes_between_members_as_percent_of_their_mean_size": 21.7}, "HSE06 against r²SCAN+rVV10": {"on_each_member's_sign": {"agree": 6, "disagree": 0}, "on_each_pair's_order": {"agree": 12, "disagree": 0, "too_close_to_tell": 3}, "mean_difference": 21.7, "mean_absolute_difference_as_percent_of_the_mean_size": 17.0, "mean_absolute_difference_in_changes_between_members_as_percent_of_their_mean_size": 35.3}, "LDA against r²SCAN+rVV10": {"on_each_member's_sign": {"agree": 5, "disagree": 0}, "on_each_pair's_order": {"agree": 9, "disagree": 0, "too_close_to_tell": 1}, "mean_difference": -1.38, "mean_absolute_difference_as_percent_of_the_mean_size": 1.4, "mean_absolute_difference_in_changes_between_members_as_percent_of_their_mean_size": 37.0}}}, {"quantity": "the barrier on the lowest free path found, in meV per formula unit", "methods_and_checks": ["DFT, from structures that the learned potential PET-MAD proposed. Each semilocal functional has its own relaxations, and any other method is a single point on those of r²SCAN+rVV10. A film is a bulk cell, strained from its own composition's stress-free polar phase. A barrier is its top over the starting state, so it leaves out the larger climb from any lower structure on the way. On a free path the rows of atoms needn't reverse in step, so its barrier depends on the cell's size. The main method is r²SCAN+rVV10. The other methods have only the saddle that is highest in the main one. Barriers have no measured values. The nearest checks against measurements follow, for r²SCAN+rVV10. The steepest slope of a uniform reversal's energy against its polarisation, on the route where it's least, against the coercive fields along c of (111) HfO2 films with Ce, Y or Zr: 7.7 times as large on 5 values (mark 50%). This missed our marks. Films switch by nuclei and moving walls."], "members": [{"member": "Sr", "r²SCAN+rVV10": 29.1, "r²SCAN": 29.4, "PBEsol": 27.6, "LDA": 30.1, "HSE06": 31.3}, {"member": "Mg", "note": "Its own record lists a doubt. In PET-MAD the free path passes through a structure 40 meV per formula unit below both polar states. The barrier that is given counts from the start, and the climb out of that structure is larger.", "r²SCAN+rVV10": 29.3, "r²SCAN": 29.9, "PBEsol": 28.3, "LDA": 30.4}, {"member": "Ca", "note": "Its own record lists a doubt. In PET-MAD the free path passes through a structure 35 meV per formula unit below both polar states. The barrier that is given counts from the start, and the climb out of that structure is larger.", "r²SCAN+rVV10": 30.6, "r²SCAN": 29.4, "PBEsol": 27.5, "LDA": 31.9, "HSE06": 31.7}, {"member": "Ba", "note": "Not every route had a reversed state to search towards.", "r²SCAN+rVV10": 29.5, "r²SCAN": 29.7, "PBEsol": 28.1, "LDA": 30.7, "HSE06": 31.6}, {"member": "Be", "r²SCAN+rVV10": 28.2, "r²SCAN": 29.2, "PBEsol": 25.3, "LDA": 20.6, "HSE06": 27.5}, {"member": "Zn", "note": "Its own record lists a doubt. In PET-MAD the free path passes through a structure 40 meV per formula unit below both polar states. The barrier that is given counts from the start, and the climb out of that structure is larger.", "r²SCAN+rVV10": 28.5, "r²SCAN": 29.2, "PBEsol": 27.3, "LDA": 29.0, "HSE06": 31.9}]}, {"quantity": "the polarisation that reverses by the tetragonal structure, in μC/cm²", "methods_and_checks": ["DFT, from structures that the learned potential PET-MAD proposed. Each semilocal functional has its own relaxations, and any other method is a single point on those of r²SCAN+rVV10. A film is a bulk cell, strained from its own composition's stress-free polar phase. The nearest checks against measurements follow, for r²SCAN+rVV10. The polarisation by the tetragonal route, against spontaneous ones inferred from Y-doped HfO2 films: 12% off on 3 values (mark 20%). This met our marks. That polarisation, against √3 times the remanent one of (111) HfO2 films with Ce, Y or Zr: 2.1 times as large on 5 values (mark 20%); the changes are 46% off; 2 of 2 go the right way. This missed our marks. A remanent value counts only the part of a film that is polar and switches."], "members": [{"member": "Sr", "r²SCAN+rVV10": 53.4, "r²SCAN": 52.6, "PBEsol": 53.8, "LDA": 53.9}, {"member": "Mg", "r²SCAN+rVV10": 55.5, "r²SCAN": 54.3, "PBEsol": 55.9, "LDA": 56.8}, {"member": "Ca", "r²SCAN+rVV10": 54.4, "r²SCAN": 53.3, "PBEsol": 55.0, "LDA": 55.6}, {"member": "Ba", "note": "No value, as the reversed state distorted past our own limits for counting it as that phase, or changed its variant."}, {"member": "Be", "r²SCAN+rVV10": 50.6, "r²SCAN": 49.5, "PBEsol": 51.1, "LDA": 51.8}, {"member": "Zn", "r²SCAN+rVV10": 55.7, "r²SCAN": 54.3, "PBEsol": 56.1, "LDA": 57.0}], "agreement": {"margin": 0.3, "all methods": {"on_each_member's_sign": {"agree": 5, "disagree": 0}, "on_each_pair's_order": {"agree": 9, "disagree": 0, "too_close_to_tell": 1}}, "r²SCAN against r²SCAN+rVV10": {"on_each_member's_sign": {"agree": 5, "disagree": 0}, "on_each_pair's_order": {"agree": 9, "disagree": 0, "too_close_to_tell": 1}, "mean_difference": -1.12, "mean_absolute_difference_as_percent_of_the_mean_size": 2.1, "mean_absolute_difference_in_changes_between_members_as_percent_of_their_mean_size": 10.6}, "PBEsol against r²SCAN+rVV10": {"on_each_member's_sign": {"agree": 5, "disagree": 0}, "on_each_pair's_order": {"agree": 9, "disagree": 0, "too_close_to_tell": 1}, "mean_difference": 0.46, "mean_absolute_difference_as_percent_of_the_mean_size": 0.9, "mean_absolute_difference_in_changes_between_members_as_percent_of_their_mean_size": 4.1}, "LDA against r²SCAN+rVV10": {"on_each_member's_sign": {"agree": 5, "disagree": 0}, "on_each_pair's_order": {"agree": 9, "disagree": 0, "too_close_to_tell": 1}, "mean_difference": 1.1, "mean_absolute_difference_as_percent_of_the_mean_size": 2.0, "mean_absolute_difference_in_changes_between_members_as_percent_of_their_mean_size": 13.8}}}, {"quantity": "the polarisation that reverses across the cation planes, in μC/cm²", "methods_and_checks": ["DFT, from structures that the learned potential PET-MAD proposed. Each semilocal functional has its own relaxations, and any other method is a single point on those of r²SCAN+rVV10. A film is a bulk cell, strained from its own composition's stress-free polar phase. The nearest checks against measurements follow, for r²SCAN+rVV10. The polarisation by the tetragonal route, against spontaneous ones inferred from Y-doped HfO2 films: 12% off on 3 values (mark 20%). This met our marks. That polarisation, against √3 times the remanent one of (111) HfO2 films with Ce, Y or Zr: 2.1 times as large on 5 values (mark 20%); the changes are 46% off; 2 of 2 go the right way. This missed our marks. A remanent value counts only the part of a film that is polar and switches."], "members": [{"member": "Sr", "r²SCAN+rVV10": 63.6, "r²SCAN": 64.6, "PBEsol": 63.9, "LDA": 64.7}, {"member": "Mg", "r²SCAN+rVV10": 65.1, "r²SCAN": 65.8, "PBEsol": 65.1, "LDA": 66.1}, {"member": "Ca", "r²SCAN+rVV10": 64.9, "r²SCAN": 65.6, "PBEsol": 65.0, "LDA": 66.1}, {"member": "Ba", "r²SCAN+rVV10": 62.1, "r²SCAN": 63.2, "PBEsol": 62.5, "LDA": 63.2}, {"member": "Be", "r²SCAN+rVV10": 65.0, "r²SCAN": 65.9, "PBEsol": 65.1, "LDA": 65.8}, {"member": "Zn", "r²SCAN+rVV10": 64.7, "r²SCAN": 65.6, "PBEsol": 64.8, "LDA": 65.7}], "agreement": {"margin": 0.3, "all methods": {"on_each_member's_sign": {"agree": 6, "disagree": 0}, "on_each_pair's_order": {"agree": 9, "disagree": 0, "too_close_to_tell": 6}}, "r²SCAN against r²SCAN+rVV10": {"on_each_member's_sign": {"agree": 6, "disagree": 0}, "on_each_pair's_order": {"agree": 9, "disagree": 0, "too_close_to_tell": 6}, "mean_difference": 0.883, "mean_absolute_difference_as_percent_of_the_mean_size": 1.4, "mean_absolute_difference_in_changes_between_members_as_percent_of_their_mean_size": 14.9}, "PBEsol against r²SCAN+rVV10": {"on_each_member's_sign": {"agree": 6, "disagree": 0}, "on_each_pair's_order": {"agree": 9, "disagree": 0, "too_close_to_tell": 6}, "mean_difference": 0.167, "mean_absolute_difference_as_percent_of_the_mean_size": 0.3, "mean_absolute_difference_in_changes_between_members_as_percent_of_their_mean_size": 13.4}, "LDA against r²SCAN+rVV10": {"on_each_member's_sign": {"agree": 6, "disagree": 0}, "on_each_pair's_order": {"agree": 10, "disagree": 0, "too_close_to_tell": 5}, "mean_difference": 1.03, "mean_absolute_difference_as_percent_of_the_mean_size": 1.6, "mean_absolute_difference_in_changes_between_members_as_percent_of_their_mean_size": 12.4}}}]}